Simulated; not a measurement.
{"formula": "V3O7", "space_group": "Pmmn", "property": "electric field gradients and quadrupole couplings", "method": {"name": "r²SCAN+U+rVV10 (U = 1 eV on V)", "program": "dft", "known_error": "In our tests on 74 crystals, none a known magnet or with a U, 83 quadrupole couplings lay typically 10% from the measured ones, but small ones can be far off, and in four salts with nearly degenerate d orbitals Fe's Mössbauer splittings were mostly 1.6 to 3 times too large."}, "notes": ["The gradients are for atoms at rest. Vzz is the tensor's principal value of largest size. A coupling is the size of eQVzz/h, for the isotope's tabulated quadrupole moment Q (Stone, IAEA, INDC(NDS)-0833, 2021). A site's number counts its element's sites in the structure's order.", "The gradients are those of the magnetic state, whose order, uneven filling of the orbitals or slight distortion can give a site a gradient or an asymmetry that the structure's symmetry forbids. Where it makes a site's atoms differ, the largest is given. An NQR line leaves out the hyperfine field of that order, which would split it.", "The remaining notes are on the crystal's structure and ground state.", "r²SCAN+U+rVV10 can choose the wrong magnetic order, or give one to a crystal that really has none.", "A U can give moments to a compound with one d electron that really has none, as it does the metal SrVO₃, and VO₂, whose ions really pair."], "caution": "Some of these results are doubtful; see the notes after them.", "structure": {"origin_choice": 2, "cell": {"a": 5.393, "b": 10.659, "c": 4.196}, "sites": [["V", "2a", 0.25, 0.25, 0.119], ["V", "4e", 0.25, 0.5234, 0.8878], ["O", "2a", 0.25, 0.25, 0.4976], ["O", "4e", 0.25, 0.5294, 0.5128], ["O", "8g", 0.0206, 0.1144, 0.9988]], "relaxed_in": "r²SCAN+U+rVV10 (U = 1 eV on V)", "starting_structure": "a calculated one from the Materials Project"}, "values": {"sites": {"V1": {"Vzz_1e21_V_per_m2": 5.91, "asymmetry": 0.44, "Vzz_axis": "along c (towards a neighbouring O)", "isotope": "51V", "quadrupole_coupling_size_MHz": 7.44, "highest_NQR_line_MHz": 1.56}, "V2": {"Vzz_1e21_V_per_m2": 3.16, "asymmetry": 0.64, "Vzz_axis": "along b", "isotope": "51V", "quadrupole_coupling_size_MHz": 3.97, "highest_NQR_line_MHz": 0.814}, "O1": {"Vzz_1e21_V_per_m2": -0.95, "asymmetry": 0.37, "isotope": "17O", "quadrupole_coupling_size_MHz": 0.585, "highest_NQR_line_MHz": 0.171}, "O2": {"Vzz_1e21_V_per_m2": 0.87, "asymmetry": 0.93, "isotope": "17O", "quadrupole_coupling_size_MHz": 0.54, "highest_NQR_line_MHz": 0.145}, "O3": {"Vzz_1e21_V_per_m2": -5.99, "asymmetry": 0.11, "isotope": "17O", "quadrupole_coupling_size_MHz": 3.71, "highest_NQR_line_MHz": 1.11}}}, "ground_state": {"method": "r²SCAN+U+rVV10", "program": "dft", "energy_above_hull_meV_per_atom": 43, "magnetic_order": "ferromagnetic", "kind_of_order_is_decided_in_this_method": false}, "notes_on_the_results": {"notes": ["By Löwdin's projections, V1's d orbitals hold 3.25 electrons, and dxy + dx²−y² − (dxz + dyz)/2 − dz² is +0.23, with z along the axis of Vzz; V2's d orbitals hold 3.20 electrons, and dxy + dx²−y² − (dxz + dyz)/2 − dz² is +0.21, with z along the axis of Vzz. These counts move charge from anions to cations, so they compare only between sites with like neighbours, and to about 0.03 electron. A positive imbalance makes Vzz more positive, but uneven p orbitals, which aren't counted, often outweigh it.", "Where the asymmetry is near 1, Vzz's sign and axis say little.", "The remaining notes are on the crystal's structure and ground state.", "The crystal's relaxation began in space group Pnma with 40 atoms in the primitive cell, and ended within 0.03 Å of the higher symmetry of space group Pmmn.", "Another structure of this formula, one from the Materials Project in space group C2/c, lies 36 meV per atom below the crystal.", "The magnetic order is undecided, since the lowest states are too close to rank with confidence.", "The electrons with a U may settle in several states, and this is the lowest that a search found in this cell."]}, "run_times": {"this_property": ["r²SCAN+U+rVV10 single point with electric field gradients (40 atoms, 90 k-points, spin-polarised): 48 s on 16 vCPUs (AMD EPYC).", "r²SCAN+U+rVV10 single point (40 atoms, 90 k-points, spin-polarised): 56 s on 16 vCPUs (AMD EPYC).", "Together these used 28 vCPU-minutes."]}}